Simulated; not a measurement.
{"formula": "Cs3LaTb2Te6", "space_group": "C2/m", "property": "band gap", "method": {"name": "HSE06, without phonons or spin–orbit coupling, but for the values that name the coupling", "program": "our DFT code", "known_error": "In our tests on six semiconductors with 4f electrons in the core, HSE06's gap was narrower than the measured one, mostly an edge of absorption, by 0.35 eV on average and by up to 0.6."}, "notes": ["HSE06's band edges were sought on its k-mesh, at points where the ground state's bands lie at or near their edges, and where its own levels pointed to a narrower gap. So a place that symmetry doesn't fix is usually taken from those bands, and is only rough.", "Real 4f levels can lie within the gap, and absorb light below it.", "Coordinates of k are in the reciprocal axes of the conventional cell.", "The remaining notes are on the crystal's structure and ground state.", "Tb is calculated as trivalent, with its 4f electrons held in the core, so their moment and levels are left out. Its PAW file is pslibrary's, regenerated with an added f projector that was set by agreement with VASP.", "The ground state's values with spin–orbit coupling are our DFT code's without it, plus the changes that VASP finds in r²SCAN, since our DFT code can't add it with our PAW files that hold 4f electrons in the core."], "caution": "The crystal's structure or ground state is in some doubt; see the notes after the results.", "structure": {"cell": {"a": 7.935, "b": 13.743, "c": 9.247, "beta": 106.63}, "sites": [["Cs", "2a", 0, 0, 0], ["Cs", "4g", 0, 0.337, 0], ["La", "2d", 0, 0.5, 0.5], ["Tb", "4h", 0, 0.1671, 0.5], ["Te", "4i", 0.2201, 0, 0.6929], ["Te", "8j", 0.2371, 0.3279, 0.6947]], "relaxed_in": "r²SCAN+rVV10", "starting_structure": "a calculated one from the Alexandria database"}, "values": {"band_gap_eV": 2.0, "gap_type": "indirect", "valence_top_at": "Γ", "conduction_bottom_at": "zone-boundary point k = (0, 1, 0)", "least_direct_gap_eV": 2.52, "least_direct_gap_at": "near k = (0.51, 0.32, −0.45)", "band_gap_with_spin_orbit_eV": 1.72, "least_direct_gap_with_spin_orbit_eV": 2.4}, "ground_state": {"method": "r²SCAN+rVV10", "program": "our DFT code", "energy_above_hull_meV_per_atom": 5, "band_gap_eV": 1.65, "band_gap_with_spin_orbit_eV": 1.37, "magnetic_order_without_4f_moments": "none"}, "notes_on_the_results": {"notes": ["The gap with spin–orbit coupling is HSE06's, less the 0.28 eV that the coupling takes from the gap in VASP's r²SCAN on this structure. That is only an estimate, and may be too wide, since VASP's band edges weren't searched for. The least direct gap with it is estimated in the same way. The coupling can't be added in our DFT code, since our PAW files with 4f electrons in the core are only scalar-relativistic.", "The remaining notes are on the crystal's structure and ground state.", "The ground state's band edges weren't searched for again with spin–orbit coupling, so its gap with that may be too wide."]}, "run_times": {"this_property": ["Our DFT code, HSE06 single point with band energies (12 atoms, 3×3×3 k-mesh, bands at 8 k-points): 8.9 min on 16 vCPUs (Intel Xeon)."]}}